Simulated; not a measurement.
{"formula": "SrPt3ZnB", "space_group": "P6/mmm", "property": "relaxed structure and formation energy", "method": {"name": "r²SCAN", "program": "our DFT code", "known_error": "On alloys and other crystals with few anions or none in our tests, it missed measured formation enthalpies by 0.05 eV per atom and volumes by 1.5% on average. Its competing phases and elements may have used any of our builds. Put on one zero, their energies agreed within 0.13 meV per atom in nine of ten, but about one magnetic run in fifty ended in another state."}, "notes": ["A learned potential took the relaxation's first steps, and DFT finished it. No distortion of lower symmetry was looked for, except any that an order of spins or orbitals brings, so the crystal may be unstable against one.", "The values with spin–orbit coupling rest on a further run, with no atom moved. All the others leave it out. In our tests on six compounds, our DFT code and VASP differed by 0.01 eV per atom on average in the coupling's effect on the formation energy.", "The hull is built from a list of measured and predicted phases of these elements, in the same method. Most of those were relaxed by a learned potential and then loosely by DFT, which in a few left the potential's cell as it was.", "In our tests the cohesive energies of 22 transition metals missed by 0.4 eV per atom on average, and a compound carries its elements' errors in proportion.", "The states at the Fermi level are averaged over about 0.1 eV.", "A label such as Sr1 counts that element's sites, in the structure's order.", "Our list of phases has no other structure of this formula, so none was compared."], "structure": {"cell": {"a": 5.623, "c": 7.172}, "sites": [["Sr", "1a", 0, 0, 0], ["Sr", "1b", 0, 0, 0.5], ["Pt", "6i", 0.5, 0, 0.2938], ["Zn", "2c", "1/3", "2/3", 0], ["B", "2d", "1/3", "2/3", 0.5]], "relaxed_in": "r²SCAN", "before_relaxation": {"source": "a calculated one, made by putting other elements into a structure from the Materials Project or the Crystallography Open Database and relaxing it with the learned potential PET-OMat", "space_group": "P6/mmm", "cell": {"a": 5.66, "c": 7.251}, "sites": [["Sr", "1a", 0, 0, 0], ["Sr", "1b", 0, 0, 0.5], ["Pt", "6i", 0.5, 0, 0.2951], ["Zn", "2c", "1/3", "2/3", 0], ["B", "2d", "1/3", "2/3", 0.5]]}}, "values": {"formation_energy_eV_per_atom": -0.81, "energy_above_hull_meV_per_atom": 0, "cohesive_energy_eV_per_atom": 5.23, "band_gap_eV": 0.0, "states_at_fermi_level_per_eV_per_atom": 0.28, "unenhanced_sommerfeld_coefficient_mJ_per_K2_per_mol_of_atoms": 0.67, "density_g_per_cm3": 12.67, "volume_Å3_per_atom": 16.36, "magnetic_order": "none", "formation_energy_with_spin_orbit_eV_per_atom": -0.783, "band_gap_with_spin_orbit_eV": 0.0, "states_at_fermi_level_with_spin_orbit_per_eV_per_atom": 0.3, "dimensions_of_bonding": 3, "is_polar": false, "nearest_neighbours_Å": {"Pt–B": 2.2, "Pt–Zn": 2.66, "Sr–Pt": 3.18, "Sr–Zn": 3.25}, "neighbours": {"Sr1": "6 Zn at 3.25 Å, 12 Pt at 3.51 Å and 2 Sr at 3.59 Å", "Sr2": "12 Pt at 3.18 Å, 6 B at 3.25 Å and 2 Sr at 3.59 Å", "Pt": "2 B at 2.20 Å (95° apart), 2 Zn at 2.66 Å, 5 Pt (4 at 2.81 and 1 at 2.96 Å) and 4 Sr (2 at 3.18 and 2 at 3.51 Å)", "Zn": "6 Pt at 2.66 Å, 3 Sr at 3.25 Å and 3 Zn at 3.25 Å", "B": "6 Pt at 2.20 Å and 3 Sr at 3.25 Å"}, "lowest_mixture_of_other_formulas": [{"formula": "Sr3Pt7B2", "space_group": "R-3m", "share_of_atoms": 0.538, "formation_energy_eV_per_atom": -0.859, "structure_is_from": "OQMD"}, {"formula": "PtZn", "space_group": "P4/mmm", "share_of_atoms": 0.256, "formation_energy_eV_per_atom": -0.632, "structure_is_from": "the Materials Project"}, {"formula": "SrPt3Zn2", "space_group": "P6/mmm", "share_of_atoms": 0.115, "formation_energy_eV_per_atom": -0.828, "structure_is_from": "Alexandria"}, {"formula": "SrB6", "space_group": "Pm-3m", "share_of_atoms": 0.09, "formation_energy_eV_per_atom": -0.527, "structure_is_from": "the Materials Project"}], "energy_above_that_mixture_meV_per_atom": -42}, "notes_on_the_results": {"notes": ["The formation energy is relative to fcc Sr (ferromagnetic in r²SCAN, unlike the real metal; the moments lower that metal by about 8 meV per Sr atom), fcc Pt, hcp Zn and α-rhombohedral B.", "No lower state came from starting with parallel spins.", "Its electrons could fill whole bands, but these overlap the next by at least 1.46 eV."]}, "run_times": {"relaxation_and_ground_state": ["The learned potential PET-MAD, first guess at the structure, which DFT may not use (12 atoms): 16 s on 4 vCPUs (AMD EPYC).", "Our DFT code, r²SCAN single point, 5 runs (12 atoms): from 10 s (245 k-points, light settings) to 19 s (567 k-points) on 4 vCPUs (AMD EPYC), summing to 74 s.", "Our DFT code, r²SCAN relaxation, 2 runs (12 atoms, 5 steps): 9 s (245 k-points) and 12 s (567 k-points) on 16 vCPUs (AMD EPYC).", "Our DFT code, r²SCAN single point with band energies (12 atoms, 294 k-points, bands at 109 k-points): 13 s on 16 vCPUs (AMD EPYC).", "Our DFT code, r²SCAN single point with density of states (12 atoms, 100 k-points, 800-point k-mesh for the density of states): 20 s on 4 vCPUs (AMD EPYC).", "Our DFT code, r²SCAN+SOC single point with density of states (12 atoms, 100 k-points, 800-point k-mesh for the density of states): 20 s on 16 vCPUs (AMD EPYC).", "Together these used 22 vCPU-minutes."]}}